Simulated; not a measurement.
{"formula": "LiLa2MoO6", "space_group": "P2_1/c", "property": "electronic permittivity and Born charges", "method": {"name": "HSE06 perturbation theory, with the ions held, on the structure from r²SCAN+U (U = 2.7 eV on Mo), in its magnetic order", "program": "dft", "known_error": "In our tests of HSE06 on 15 magnetic insulators, beside four in which it gave no value or didn't finish, the electronic permittivity was typically 6% from the measured one, and no crystal's mean error was much over 10%, except in two compounds of Eu, whose values were 20 and 51% too high, but no tested crystal had a moment on a 4d or 5d metal."}, "notes": ["The indices and the reflectance, at normal incidence, hold well below the gap and above the vibrations, and the polarisability is by Clausius and Mossotti's relation. A single permittivity is a mean over directions, and the single index and the reflectance follow from the mean electronic permittivity. The principal indices are listed lowest first, and the birefringence is their spread.", "Tensors have x along a and y in the plane of a and b, and a Born tensor is that of the atom at its site's listed position, with a row for each direction of the field. An element's sites are numbered in the structure's order.", "The structure's stability wasn't tested in HSE06.", "The remaining notes are on the crystal's structure and ground state.", "The gap in r²SCAN+U may be too narrow, but a U on Mo or W can also open a gap in a crystal that is really a metal.", "r²SCAN+U can choose the wrong magnetic order, or give one to a crystal that really has none.", "A U can give moments to a compound with one d electron that really has none, as it does the metal SrVO₃, and VO₂, whose ions really pair."], "caution": "Some of these results are doubtful; see the notes after them.", "structure": {"cell": {"a": 5.585, "b": 5.666, "c": 9.655, "beta": 124.3}, "sites": [["Li", "2a", 0, 0, 0], ["La", "4e", 0.2359, 0.0512, 0.7445], ["Mo", "2d", 0.5, 0, 0.5], ["O", "4e", 0.1636, 0.1939, 0.4541], ["O", "4e", 0.269, 0.7228, 0.4537], ["O", "4e", 0.3444, 0.0242, 0.2562]], "relaxed_in": "r²SCAN+U (U = 2.7 eV on Mo)", "starting_structure": "a measured one from the Crystallography Open Database"}, "values": {"electronic_permittivity": 4.67, "refractive_index": 2.16, "principal_refractive_indices": [2.128, 2.159, 2.197], "birefringence": 0.068, "reflectance_below_the_gap": 0.135, "electronic_polarisability_Å3_per_formula_unit": 16.6, "electronic_permittivity_tensor": [[4.75, 0, 0.13], [0, 4.66, 0], [0.13, 0, 4.6]], "born_charges_e": [{"site": "Li", "mean": 1.41, "tensor": [[1.38, 0.09, -0.1], [-0.09, 1.46, 0.03], [0.13, 0.02, 1.4]]}, {"site": "La", "mean": 4.22, "tensor": [[4.42, 0.27, 0.3], [0.25, 4.23, 0.21], [-0.17, 0.49, 4.03]]}, {"site": "Mo", "mean": 5.71, "tensor": [[5.79, 0.47, -0.17], [1.16, 5.87, 0.02], [0.85, 0.43, 5.48]]}, {"site": "O1", "mean": -2.55, "tensor": [[-3.17, 0.27, -0.41], [0.28, -2.24, 0.19], [-0.45, 0.05, -2.25]]}, {"site": "O2", "mean": -2.66, "tensor": [[-2.32, -0.65, -0.39], [-0.69, -3.46, -0.63], [-0.43, -0.6, -2.2]]}, {"site": "O3", "mean": -2.57, "tensor": [[-2.51, 0.21, 0.64], [0.22, -2.18, 0.25], [0.56, 0.32, -3.02]]}]}, "ground_state": {"method": "r²SCAN+U", "program": "dft", "energy_above_hull_meV_per_atom": 0, "magnetic_order": "ferromagnetic"}, "notes_on_the_results": {"notes": ["Where the gap without exact exchange is narrow or closed, as it is here, HSE06's electronic permittivity can be far off."]}, "run_times": {"this_property": ["HSE06 single point (20 atoms, 36 k-points, spin-polarised): 5.9 min on 16 vCPUs (Intel Xeon).", "HSE06 DFPT permittivity and Born charges with their ground state (20 atoms, 36 k-points, further k-points of its own for the field's response, spin-polarised): 13 min on 32 vCPUs (Intel Xeon).", "Together these used 8.5 vCPU-hours."]}}